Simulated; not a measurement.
{"formula": "Cu3PS4", "space_group": "Pmn2_1", "property": "band gap", "method": {"name": "HSE06, without phonons or spin–orbit coupling, but for the values that name the coupling", "program": "dft", "known_error": "In our tests on 80 compounds of Cu or Ag, HSE06 missed the measured gap by 0.35 eV on average, and was usually too narrow."}, "notes": ["HSE06's band edges were sought on its k-mesh, at points where the ground state's bands lie at or near their edges, and where its own levels pointed to a narrower gap. So a place that symmetry doesn't fix is usually taken from those bands, and is only rough.", "Coordinates of k are in the reciprocal axes of the conventional cell."], "structure": {"cell": {"a": 7.219, "b": 6.291, "c": 6.039}, "sites": [["Cu", "2a", 0, 0.1514, 0], ["Cu", "4b", 0.247, 0.3248, 0.4923], ["P", "2a", 0, 0.8256, 0.5026], ["S", "2a", 0, 0.1355, 0.6231], ["S", "2a", 0, 0.8213, 0.1581], ["S", "4b", 0.2372, 0.668, 0.6182]], "relaxed_in": "r²SCAN", "starting_structure": "a measured one from the Crystallography Open Database"}, "values": {"band_gap_eV": 2.24, "gap_type": "indirect", "valence_top_at": "Γ", "conduction_bottom_at": "near k = (0, 0, 0.4)", "least_direct_gap_eV": 2.35, "least_direct_gap_at": "Γ", "band_gap_with_spin_orbit_eV": 2.23}, "ground_state": {"method": "r²SCAN", "program": "dft", "energy_above_hull_meV_per_atom": 0, "band_gap_eV": 1.39, "magnetic_order": "none"}, "notes_on_the_results": {"notes": ["The gap with spin–orbit coupling is HSE06's, less the 0.01 eV that the coupling takes from the gap in r²SCAN on this structure."]}, "run_times": {"this_property": ["HSE06 single point with band energies (16 atoms, 54 k-points, bands at 3 k-points): 3.0 min on 16 vCPUs (Intel Xeon).", "r²SCAN+SOC single point with band energies (16 atoms, 36 k-points, with a search for the band edges): 5.3 min on 16 vCPUs (AMD EPYC).", "Together these used 2.2 vCPU-hours.", "Of these, the runs added for a study of the band edges with spin–orbit coupling used 85 vCPU-minutes."]}}